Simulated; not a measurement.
{"material": "amorphous HfO₂", "defect": "Mg in place of Hf", "method": "These results are calculated by density functional theory, in the hybrid HSE06 unless a key names another functional. The film is modelled by 6 periodic cells, with no surface, which were chosen from 12 for a low energy and a wide gap. First the learned potential PET-MAD-S 1.6 quenched them from the melt at about 70 K/ps, with springs to keep hot anions from pairing. r²SCAN then aged each by keeping whichever of over 100 local disturbances lowered it, and r²SCAN+rVV10 relaxed it to zero stress. Plain r²SCAN then relaxed its atoms once more. Each site is a random Hf atom of a cell. The film only relaxes about the defect, and isn't melted or annealed with it, so an impurity that was there during growth may be bonded otherwise. Our plane-wave PAW DFT code relaxed each charge at fixed volume and spin, first in r²SCAN (500 eV) from distorted starts and from the neighbouring charges' structures, and then in HSE06 (450 eV) from the best of those, at Γ. Spin–orbit coupling and zero-point motion are left out. Charged cells have Kumagai and Oba's correction, and vertical levels that of Gake et al., both in our own code, with the film's dielectric constants from perturbation theory in r²SCAN, at Γ in one to three of its cells.", "known_error": "In our tests, mostly on vacancies, H and main-group guests in oxides and nitrides, a site's thermodynamic level in HSE06 moved by 0.05 eV in VASP at the same structures (root mean square), by 0.2 in a cell four times as large, and by 0.2 with 60% more starts, which moved a mean of six sites by 0.1. Most hardly moved, and a few by 1 eV or more. Those starts moved HSE06's vertical levels by 0.4 eV, and formation energies in both HSE06 and r²SCAN by 0.2, apart from two sites in Si₃N₄. Where we compared them, HSE06's gaps of such cells lay from about 1.5 eV under measured ones (SiO₂ and AlN) to about 1 over (Nb₂O₅), so whether a level near an edge is in a real film's gap isn't settled.", "check_against_measurements": "In HSE06, eleven vertical levels in amorphous oxides were 0.9 eV from measured absorption, photoemission and detrapping energies (root mean square), which misses our bar of 0.6, though an absorption also has the attraction that these leave out. The error in a change was 1.2 eV, against 2.1 for predicting none. HSE06's thermodynamic levels in two silicate glasses failed against redox potentials in melts: under 80% of pairs were in order, and changes were worse than predicting none. A melt compensates each charge and these cells don't, and the errors follow the defect's charge, by about 1 eV for each unit.", "definitions": "A level is the Fermi level at which two relaxed charges are equal in energy, whatever barrier lies between them. A vertical level keeps the atoms of its first charge, and has no attraction between electron and hole. Each method's edges are its own highest filled and lowest empty levels of the same cell with nothing added. They can be tail states, and they and the film's own traps can lie on the miscoordinated atoms that a fast quench leaves. U is the level at which a charge gains an electron less that at which it loses one. It is given only at sites where every carrier is on or beside the defect, and the spin on the Mg changes in both steps with no bond between anions made or broken, so its mean needn't be the difference of the mean levels. A carrier counts as spread if under about half of it lies in a sphere of 15 atoms' volume. So small a cell can't hold a shallow, hydrogen-like state. A state with no unpaired electron is spin-restricted. Each method has its own state of each charge, which is the lowest that it found, except that one with a spread carrier has to be 0.7 eV lower to count, and one with a carrier trapped elsewhere 0.5 eV. Charges that weren't tried can be lower, as the film itself can trap further carriers. A bond is any contact within 0.45 Å of the covalent radii's sum that no third atom bridges at over 80°. Formation energies have the Fermi level at the method's own valence edge, and exchange atoms with hcp Mg and hcp Hf. They leave out what the glass itself gained, where undoing the defect shows a gain. If the Mg held all the change, its formal valence would be the charge plus 4. An atom's spin or share is that in its Voronoi cell.", "charges_tried": ["0", "−1", "−2"], "site": "2 of 6", "place_angstrom": [7.66, 6.71, 5.67], "bonds_of_the_Hf_that_was_there_in_r2scan": "O at 1.99, O at 2.07, O at 2.07, O at 2.10, O at 2.21, O at 2.23, O at 2.30 Å", "the_host_cells_atoms_by_number_of_bonds_in_r2scan": {"Hf": {"6": 9, "7": 20, "8": 6, "9": 1}, "O": {"2": 1, "3": 37, "4": 32, "5": 2}}, "structure_before_relaxing_made_from_the_r2scan_host": {"lattice_angstrom": [[10.716, 0.198, -0.135], [0.195, 10.856, 0.181], [-0.131, 0.181, 10.721]], "positions_angstrom": {"Hf1": [1.67, 3.96, 5.41], "Hf2": [6.84, 9.04, 3.73], "Hf3": [1.4, 0.49, 5.13], "Hf4": [10.37, 1.7, 2.47], "Hf5": [6.75, 5.89, 2.44], "Hf6": [5.94, 1.47, 8.75], "Hf7": [9.3, 11.17, 10.78], "Hf8": [10.06, 5.91, 7.61], "Hf9": [9.34, 3.9, 4.69], "Hf10": [2.89, 4.46, 9.14], "Hf11": [5.9, 4.32, 7.35], "Hf12": [5.94, 4.17, 10.67], "Hf13": [2.96, 1.64, 7.52], "Hf14": [10.06, 9.2, 4.92], "Hf15": [5.26, 6.97, 9.06], "Hf16": [3.14, 9.58, 9.57], "Hf17": [6.6, 9.41, 0.5], "Hf18": [2.44, 4.19, 1.81], "Hf19": [4.82, 9.37, 6.46], "Hf20": [9.97, 4.2, 0.06], "Hf21": [1.61, 8.99, 2.24], "Hf22": [10.19, 6.52, 2.88], "Hf23": [7.77, 9.19, 8.01], "Hf24": [6.88, 1.93, 2.2], "Hf25": [0.23, 10.12, 8.13], "Hf26": [4.4, 6.13, 4.87], "Hf27": [4.11, 7.13, 1.28], "Hf28": [2.0, 7.46, 6.84], "Hf29": [1.72, 1.21, 0.14], "Hf30": [8.98, 7.84, 10.76], "Hf31": [9.47, 2.66, 7.6], "Hf32": [4.57, 2.64, 4.63], "Hf33": [1.31, 6.86, 10.36], "Hf34": [4.22, 10.75, 2.73], "Hf35": [7.54, 0.67, 5.51], "O36": [5.91, 6.32, 6.53], "O37": [1.08, 9.46, 6.24], "O38": [8.3, 10.36, 4.19], "O39": [10.89, 7.74, 1.1], "O40": [1.42, 5.94, 8.25], "O41": [3.9, 3.96, 0.49], "O42": [8.36, 4.91, 6.44], "O43": [4.77, 8.72, 10.52], "O44": [1.63, 2.27, 1.87], "O45": [2.92, 12.92, 5.52], "O46": [9.86, 4.17, 8.78], "O47": [5.77, 6.01, 0.48], "O48": [3.08, 4.05, 3.8], "O49": [10.38, 2.18, 0.23], "O50": [2.34, 2.45, 9.4], "O51": [8.77, 2.79, 3.06], "O52": [10.02, 6.48, 9.68], "O53": [5.26, 10.09, 4.49], "O54": [4.22, 5.5, 7.98], "O55": [8.57, 6.46, 1.55], "O56": [6.48, 1.84, 4.32], "O57": [3.57, 8.38, 7.98], "O58": [6.67, 10.97, 7.29], "O59": [7.33, 10.84, 9.79], "O60": [0.13, 5.08, 4.43], "O61": [7.0, 8.8, 5.87], "O62": [0.42, 2.4, 4.34], "O63": [8.83, 2.14, 5.75], "O64": [1.35, 4.74, 10.56], "O65": [10.68, 10.97, 4.02], "O66": [6.36, 8.0, 1.96], "O67": [7.37, 2.75, 7.96], "O68": [8.59, 9.35, 1.06], "O69": [3.64, 8.67, 2.54], "O70": [2.53, 3.62, 7.25], "O71": [4.54, 1.8, 2.78], "O72": [8.55, 0.98, 1.52], "O73": [10.65, 4.05, 6.44], "O74": [2.51, 5.83, 5.66], "O75": [3.22, 0.0, 0.67], "O76": [6.55, 5.36, 8.98], "O77": [4.63, 5.95, 2.85], "O78": [8.79, 7.82, 4.11], "O79": [1.26, 8.44, 8.75], "O80": [4.18, 0.38, 8.78], "O81": [0.54, 10.55, 1.32], "O82": [3.32, 10.74, 6.54], "O83": [2.19, -0.24, 3.37], "O84": [8.21, 5.38, 3.88], "O85": [5.37, 4.34, 5.25], "O86": [2.31, 6.24, 1.68], "O87": [6.34, 3.89, 2.11], "O88": [6.27, 7.04, 4.18], "O89": [4.9, 2.24, 6.76], "O90": [5.87, 8.63, 8.04], "O91": [10.81, 4.87, 1.8], "O92": [6.27, 1.91, 0.17], "O93": [0.72, 1.14, 7.0], "O94": [8.09, 4.01, 0.23], "O95": [6.27, 10.57, 2.16], "O96": [10.72, 7.36, 6.23], "O97": [2.37, 8.43, 0.4], "O98": [3.75, 7.97, 5.53], "O99": [9.25, 10.14, 6.7], "O100": [8.51, 7.34, 7.49], "O101": [0.61, 8.02, 3.7], "O102": [9.55, 9.42, 9.36], "O103": [4.92, 3.32, 8.99], "O104": [7.22, 8.08, 9.89], "O105": [3.35, 6.57, 10.04], "O106": [1.63, 10.9, 9.43], "O107": [9.58, 1.03, 8.72], "Mg108": [7.66, 6.71, 5.67]}}, "gap_in_hse06_ev": 5.43, "gap_in_r2scan_ev": 4.33, "levels": [{"charges": "0/−1", "above_valence_edge_in_hse06_ev": 2.15, "below_conduction_edge_in_hse06_ev": 3.28, "above_valence_edge_in_r2scan_ev": 1.21, "notes_on_hse06": ["Here the spin changes on the atoms beside the Mg, and hardly on the Mg itself."]}, {"charges": "−1/−2", "above_valence_edge_in_hse06_ev": 1.4, "below_conduction_edge_in_hse06_ev": 4.03, "above_valence_edge_in_r2scan_ev": 0.79, "notes_on_hse06": ["Here the spin changes on the atoms beside the Mg, and hardly on the Mg itself."]}, {"charges": "0/−2", "above_valence_edge_in_hse06_ev": 1.78, "below_conduction_edge_in_hse06_ev": 3.65, "above_valence_edge_in_r2scan_ev": 1.0}], "vertical_levels": [{"from_charge": "−1", "to_charge": "−2", "above_valence_edge_in_hse06_ev": 3.31, "below_conduction_edge_in_hse06_ev": 2.12}], "states_in_hse06": [{"charge": "0", "unpaired_electrons": 0, "carriers": "on or beside the defect", "lowest_of_the_charges_tried_at_fermi_levels": "below 1.78 eV", "formation_energy_in_r2scan_ev": 5.49, "bonds_of_the_added_Mg": "O at 1.97, O at 2.04, O at 2.06, O at 2.13, O at 2.20, O at 2.44 Å", "new_bonds_between_anions": ["O36–O54 at 1.45 Å"], "other_minima": [{"uncorrected_energy_over_this_in_hse06_ev": 1.21, "unpaired_electrons": 2, "carriers": "some trapped elsewhere in the film"}], "unpaired_electrons_tried_in_either_method": [0, 2], "starts": {"HSE06": 3, "r²SCAN": 16}, "largest_force_ev_per_angstrom": 0.041, "relaxed_positions_of_atoms_that_moved_over_0.15_angstrom": {"Hf2": [6.83, 8.94, 3.86], "Hf11": [6.22, 4.29, 7.29], "Hf15": [5.36, 7.12, 9.09], "O36": [5.58, 6.51, 6.92], "O42": [8.18, 4.93, 6.39], "O54": [4.47, 5.67, 7.34], "O58": [6.85, 11.09, 7.38], "O61": [6.89, 8.85, 5.97], "O84": [8.37, 5.34, 3.66], "O88": [6.27, 6.93, 4.35], "O90": [5.83, 8.91, 8.17], "O105": [3.48, 6.43, 9.9]}}, {"charge": "−1", "unpaired_electrons": 1, "carriers": "on or beside the defect", "formation_energy_in_r2scan_ev": 6.7, "correction_included_in_hse06_ev": 0.36, "bonds_of_the_added_Mg": "O at 1.97, O at 2.03, O at 2.06, O at 2.18, O at 2.19, O at 2.22 Å", "atoms_with_most_spin": [{"atom": "O36", "spin": 0.56, "from_the_added_atom_angstrom": 2.2, "bonds": "Mg at 2.18, Hf at 2.29, Hf at 2.34, Hf at 2.34 Å"}, {"atom": "O54", "spin": 0.38, "from_the_added_atom_angstrom": 4.1, "bonds": "Hf at 2.17, Hf at 2.17, Hf at 2.18 Å"}], "other_minima": [{"uncorrected_energy_over_this_in_hse06_ev": 0.48, "unpaired_electrons": 1, "carriers": "some trapped elsewhere in the film"}, {"uncorrected_energy_over_this_in_hse06_ev": 0.65, "unpaired_electrons": 1}], "unpaired_electrons_tried_in_either_method": [1], "starts": {"HSE06": 3, "r²SCAN": 10}, "largest_force_ev_per_angstrom": 0.018, "relaxed_positions_of_atoms_that_moved_over_0.15_angstrom": {"Hf11": [6.09, 4.36, 7.35], "O36": [5.68, 6.53, 6.77], "O42": [8.2, 4.96, 6.38], "O54": [4.31, 5.51, 7.83], "O58": [6.83, 11.1, 7.38], "O61": [6.91, 8.9, 5.95], "O84": [8.38, 5.33, 3.63], "O88": [6.3, 6.94, 4.32], "O90": [5.81, 8.87, 8.15], "Mg108": [7.61, 6.84, 5.79]}}, {"charge": "−2", "unpaired_electrons": 0, "lowest_of_the_charges_tried_at_fermi_levels": "above 1.78 eV", "formation_energy_in_r2scan_ev": 7.49, "correction_included_in_hse06_ev": 0.85, "bonds_of_the_added_Mg": "O at 1.98, O at 1.98, O at 2.01, O at 2.07, O at 2.25, O at 2.40 Å", "unpaired_electrons_tried_in_either_method": [0], "starts": {"HSE06": 2, "r²SCAN": 8}, "largest_force_ev_per_angstrom": 0.016, "relaxed_positions_of_atoms_that_moved_over_0.15_angstrom": {"Hf15": [5.24, 7.02, 8.9], "Hf31": [9.31, 2.76, 7.63], "O36": [5.79, 6.49, 6.74], "O58": [6.82, 11.14, 7.38], "O61": [6.99, 9.01, 5.93], "O67": [7.31, 2.87, 8.04], "O84": [8.41, 5.31, 3.61], "O88": [6.38, 6.98, 4.3], "O90": [5.84, 8.85, 8.12], "O93": [0.86, 1.08, 6.99], "Mg108": [7.55, 6.83, 5.89]}}]}